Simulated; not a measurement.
{"formula": "Zr2CoB6", "space_group": "Pbam", "property": "electric field gradients and quadrupole couplings", "method": {"name": "r²SCAN", "program": "dft", "known_error": "In our tests on 74 crystals, none a known magnet or with a U, 83 quadrupole couplings lay typically 10% from the measured ones, but small ones can be far off, and in four salts with nearly degenerate d orbitals Fe's Mössbauer splittings were mostly 1.6 to 3 times too large."}, "notes": ["The gradients are for atoms at rest. Vzz is the tensor's principal value of largest size. A coupling is the size of eQVzz/h, for the isotope's tabulated quadrupole moment Q (Stone, IAEA, INDC(NDS)-0833, 2021). A site's number counts its element's sites in the structure's order.", "The gradients are those of the magnetic state, whose order, uneven filling of the orbitals or slight distortion can give a site a gradient or an asymmetry that the structure's symmetry forbids. Where it makes a site's atoms differ, the largest is given. An NQR line leaves out the hyperfine field of that order, which would split it.", "The remaining notes are on the crystal's structure and ground state.", "r²SCAN puts the magnetic metals Cr, Fe and Co too low in energy beside many of their compounds, so one that has been made can seem unstable, most of all where that element is among its competing phases.", "r²SCAN can give a metal moments that are too large, or that the real one lacks, and can choose the wrong order."], "caution": "Some of these results are doubtful; see the notes after them.", "values": {"sites": {"Zr1": {"Vzz_1e21_V_per_m2": 3.04, "asymmetry": 0.62, "isotope": "91Zr", "quadrupole_coupling_size_MHz": 12.9, "highest_NQR_line_MHz": 3.64}, "Zr2": {"Vzz_1e21_V_per_m2": -2.73, "asymmetry": 0.51, "isotope": "91Zr", "quadrupole_coupling_size_MHz": 11.6, "highest_NQR_line_MHz": 3.34}, "Co": {"Vzz_1e21_V_per_m2": 2.76, "asymmetry": 0.3, "isotope": "59Co", "quadrupole_coupling_size_MHz": 28.0, "highest_NQR_line_MHz": 5.95}, "B1": {"Vzz_1e21_V_per_m2": 0.61, "asymmetry": 0.74, "Vzz_axis": "along c", "isotope": "11B", "quadrupole_coupling_size_MHz": 0.596, "highest_NQR_line_MHz": 0.324}, "B2": {"Vzz_1e21_V_per_m2": 0.98, "asymmetry": 0.48, "Vzz_axis": "along c", "isotope": "11B", "quadrupole_coupling_size_MHz": 0.964, "highest_NQR_line_MHz": 0.5}, "B3": {"Vzz_1e21_V_per_m2": -0.64, "asymmetry": 0.78, "Vzz_axis": "at 24° to its shortest bond (to B)", "isotope": "11B", "quadrupole_coupling_size_MHz": 0.627, "highest_NQR_line_MHz": 0.344}, "B4": {"Vzz_1e21_V_per_m2": 0.93, "asymmetry": 0.78, "Vzz_axis": "along c", "isotope": "11B", "quadrupole_coupling_size_MHz": 0.917, "highest_NQR_line_MHz": 0.503}, "B5": {"Vzz_1e21_V_per_m2": -0.78, "asymmetry": 0.87, "Vzz_axis": "towards a neighbouring B", "isotope": "11B", "quadrupole_coupling_size_MHz": 0.763, "highest_NQR_line_MHz": 0.426}, "B6": {"Vzz_1e21_V_per_m2": 0.58, "asymmetry": 0.77, "Vzz_axis": "along c", "isotope": "11B", "quadrupole_coupling_size_MHz": 0.573, "highest_NQR_line_MHz": 0.314}}}, "structure": {"cell": {"a": 8.871, "b": 11.189, "c": 3.39}, "sites": [["Zr", "4g", 0.0564, 0.1306, 0], ["Zr", "4g", 0.1746, 0.4145, 0], ["Co", "4g", 0.143, 0.6809, 0], ["B", "4h", 0.0176, 0.2896, 0.5], ["B", "4h", 0.0522, 0.5647, 0.5], ["B", "4h", 0.1053, 0.9718, 0.5], ["B", "4h", 0.1335, 0.8174, 0.5], ["B", "4h", 0.2038, 0.2386, 0.5], ["B", "4h", 0.249, 0.5806, 0.5]], "relaxed_in": "r²SCAN", "starting_structure": "a calculated one from the Open Quantum Materials Database"}, "ground_state": {"method": "r²SCAN", "program": "dft", "energy_above_hull_meV_per_atom": 20, "magnetic_order": "antiferromagnetic"}, "notes_on_the_results": {"notes": ["By Löwdin's projections, B2's p orbital along the axis of Vzz holds 0.87 electrons, and the two across it 0.89 each on average; B4's p orbital along the axis of Vzz holds 0.87 electrons, and the two across it 0.89 each on average; B5's p orbital along the axis of Vzz holds 0.91 electrons, and the two across it 0.87 each on average. These counts move charge from anions to cations, so they compare only between sites with like neighbours, and to about 0.03 electron. In our tests an imbalance of under 0.2 electron followed the gradient poorly.", "At Zr1, Zr2 and Co, a coarser mesh of k-points may change the gradient by up to a quarter, or by 0.04 × 10²¹ V/m² where it is small.", "Where the asymmetry is near 1, Vzz's sign and axis say little."]}, "run_times": {"this_property": ["r²SCAN single point with electric field gradients, 2 runs (36 atoms, spin-polarised): 2.1 min (162 k-points) and 3.8 min (320 k-points) on 16 vCPUs (Intel Xeon).", "r²SCAN single point (36 atoms, 288 k-points, spin-polarised): 5.2 min on 16 vCPUs (Intel Xeon).", "Together these used 3.0 vCPU-hours."]}}